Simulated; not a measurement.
{"formula": "Cs2CuCl4", "space_group": "Pnma", "property": "sound speeds, the Debye temperature, and rough estimates of the thermal conductivity", "method": {"name": "Christoffel's equation for sound, starting from the crystal as relaxed in revPBE", "program": "dft", "in_general": "The elastic constants, from strained cells in the ground state's own method, give the speeds and the Debye temperature. Cahill's model gives the conductivity of a glass, and Slack's formula a rough one for the crystal, with no scattering calculated and the anharmonicity guessed from Poisson's ratio. In our test on 51 measured crystals, with r²SCAN's elastic constants, Slack's was typically off by a factor of 2.6, either way. The ground state's own program gives the stresses. Our own scripts fit the elastic constants to them, and apply the published formulas."}, "caution": "Some of these results are doubtful; see the notes after them.", "structure": {"cell": {"a": 10.442, "b": 8.097, "c": 13.01}, "sites": [["Cs", "4c", 0.01, 0.25, 0.1754], ["Cs", "4c", 0.1325, 0.25, 0.595], ["Cu", "4c", 0.2289, 0.25, 0.9161], ["Cl", "4c", 0.016, 0.25, 0.8744], ["Cl", "4c", 0.3402, 0.25, 0.069], ["Cl", "8d", 0.2191, 0.0091, 0.3627]], "relaxed_in": "revPBE", "starting_structure": "a measured one from the Crystallography Open Database"}, "values": {"longitudinal_sound_speed_of_a_polycrystal_in_km/s": null, "shear_sound_speed_of_a_polycrystal_in_km/s": null, "Debye_mean_of_the_sound_speeds_in_km/s": null, "highest_sound_speed_in_any_direction_in_km/s": null, "lowest_sound_speed_in_any_direction_in_km/s": null, "acoustic_impedance_of_a_polycrystal_in_MRayl": null, "Debye_temperature_from_the_elastic_constants_in_K": null, "least_lattice_thermal_conductivity_at_300_K_by_Cahill's_model_in_W/(m_K)": null, "lattice_thermal_conductivity_at_300_K_by_Slack's_formula_in_W/(m_K)": null}, "notes_on_the_results": {"notes": ["Sound, from the elastic constants by the DFT code's revPBE: there are no speeds to give.", "Stiffness: a strain of about 1% moves atoms by up to 0.31 Å, too far for the stresses to be taken as linear in it, so there are no reliable elastic constants. The crystal is very soft along that motion, or unstable. Atoms of the site Cl2 move furthest, one of them roughly along b, under the strain ε₃ = −1%, ε₄ = −1.5% (x along a and y in the plane of a and b).", "A linear fit to the stresses all the same gives, in GPa, C₁₁ = 10.4, C₁₂ = 3.3, C₁₃ = 5.9, C₂₂ = 12.9, C₂₃ = 4.9, C₃₃ = 10.1, C₄₄ = −7.9, C₅₅ = 2.7, C₆₆ = −0.8 (atoms relaxed under strains of about 1%, x along a and y in the plane of a and b, averaged over magnetic domains). By those the crystal would be mechanically unstable. These numbers may be far off, and don't count as results."]}, "run_times": {"this_calculation": ["revPBE relaxation in a fixed cell for the elastic constants, 9 runs (56 atoms, 24 k-points, spin-polarised): from 2.9 min (4 steps) to 9.4 min (7 steps) on 16 vCPUs, summing to 49 min."]}}